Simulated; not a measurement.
{"formula": "GaSiO3", "space_group": "P-31m", "property": "dielectric response", "method": {"name": "r²SCAN perturbation theory, at 0 K", "program": "dft", "known_error": "In our tests against measurements, in r²SCAN, electronic permittivities of main-group and closed-shell compounds were typically 4% too high (65 crystals), and static ones under 20 were 4% off (85, mostly measured at room temperature)."}, "notes": ["The indices and the reflectance, at normal incidence, hold well below the gap and above the vibrations, and the polarisability is by Clausius and Mossotti's relation. A single permittivity is a mean over directions, and the single index and the reflectance follow from the mean electronic permittivity. The principal indices are listed lowest first, and the birefringence is their spread.", "Tensors have x along a and y in the plane of a and b, and a Born tensor is that of the atom at its site's listed position, with a row for each direction of the field.", "The listed frequencies are harmonic, at Γ and transverse, with each degenerate set given once. Stability away from Γ wasn't calculated.", "The remaining notes are on the crystal's structure and ground state.", "The gap in r²SCAN is typically 20 to 30% too narrow, by our tests."], "values": {"static_permittivity": 7.75, "electronic_permittivity": 3.3, "ionic_permittivity": 4.45, "refractive_index": 1.82, "principal_refractive_indices": [1.794, 1.794, 1.863], "birefringence": 0.068, "reflectance_below_the_gap": 0.084, "electronic_polarisability_Å3_per_formula_unit": 5.92, "static_permittivity_tensor": [[7.59, 0, 0], [0, 7.59, 0], [0, 0, 8.08]], "electronic_permittivity_tensor": [[3.22, 0, 0], [0, 3.22, 0], [0, 0, 3.47]], "born_charges_e": [{"site": "Ga", "mean": 2.37, "tensor": [[2.27, 0, 0], [0, 2.27, 0], [0, 0, 2.56]]}, {"site": "Si", "mean": 3.76, "tensor": [[4.05, 0, 0], [0, 4.05, 0], [0, 0, 3.19]]}, {"site": "O", "mean": -2.04, "tensor": [[-2.22, 0, 0.8], [0, -2.0, 0], [0.7, 0, -1.92]]}], "infrared_active_frequencies_cm-1": [223, 283, 449, 528, 624, 662, 785], "permittivity_that_each_adds": [1.02, 0.68, 0.18, 0.05, 2.04, 0.01, 0.47], "other_optical_frequencies_cm-1": [190, 341, 341, 358, 517, 540, 629, 680, 742, 819, 828], "highest_polar_longitudinal_frequency_cm-1": 942}, "structure": {"cell": {"a": 4.656, "c": 6.083}, "sites": [["Ga", "2e", 0, 0, 0.3036], ["Si", "2c", "1/3", "2/3", 0], ["O", "6k", 0.3648, 0, 0.16]], "relaxed_in": "r²SCAN", "starting_structure": "a calculated one from the Alexandria database"}, "ground_state": {"method": "r²SCAN", "program": "dft", "energy_above_hull_meV_per_atom": 59, "magnetic_order": "none"}, "notes_on_the_results": {"notes": ["Of the 4.45 that the ions add to the mean permittivity, 2.04 comes from the vibration at 624 cm⁻¹ (kinetic energy 58% O and 41% Si), 1.02 from that at 223 cm⁻¹ (47% Ga and 44% O) and 0.68 from that at 283 cm⁻¹ (49% Ga, 36% O and 16% Si). The polar vibrations' mean frequency, weighted by what each adds and taken over inverse squares, is 351 cm⁻¹.", "The lowest optical vibration's kinetic energy is 93% Ga, and the highest one's 98% O.", "The structure's symmetry forbids piezoelectricity."]}, "run_times": {"this_property": ["r²SCAN DFPT Γ-point phonons, permittivity and Born charges with their ground state (10 atoms, 81 k-points, further k-points of its own for the field's response): 15 s on 16 vCPUs (AMD EPYC)."]}}